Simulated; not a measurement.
{"material": "Pnma GeSe(100) on P-3m1 Nd₂O₂S(0001)", "family": "junctions of semiconductors and insulators", "design": {"substrate": "Nd2O2S", "film": "GeSe", "fit": 1}, "method": "One abrupt interface between two stoichiometric slabs in vacuum, at 0 K, with the film strained to the substrate. Indices are on the axes of each space group's standard setting. Each crystal was relaxed beforehand in r²SCAN+rVV10 in VASP. The learned potential PET-MAD ranked its faces and endings, and with D3 chose the arrangement, and but for magnetic metals and some other magnets set the film's thinning and inner displacements and each slab's far face, which DFT holds as they are. r²SCAN+rVV10 in our DFT code (PAW, 480 eV, dipole correction) relaxed up to 6 Å on each side of the interface, and the same atoms of each slab alone, for up to three pairs of endings. The values are those of the pair with the highest work of separation less the cost of its two cuts, which is the potential's less what the bare slabs gain in DFT. Band edges are those of the unstrained bulk crystals in HSE06, plus any spin–orbit shift from r²SCAN in VASP, lined up by the atoms' potentials in each slab's middle, and followed to the interface along any field there.", "check_against_measurements": {"summary": "The valence offsets were compared with published measurements on 103 pairs, whatever face was measured, and the conduction offsets on 40, many of them derived from measured gaps. They were 0.91 and 0.93 eV off (root mean square). Half of the valence offsets were within 0.38 eV, but 19 missed by over 1 eV, and the worst by 3.9 eV. Sorted afterwards, those with a face that is said to be made neutral by a partly filled plane, or with a warning of a field, did no better than predicting no change, and those with a gap of over 6 eV were about 1.2 eV off. The work and the dipole are unchecked. About a fifth of the library was added after this comparison: most of its magnets, ordered alloys and semimetals, every crystal of over 24 atoms, and those with Pr, Nd or a noble gas.", "properties": {"valence offset": {"bar": "missed, with a mean error in a change of 0.92 eV, against a bar of 0.35 and 1.76 for predicting no change", "least_change_taken_as_resolved": "0.95 eV"}, "conduction offset": {"bar": "missed, with a mean error in a change of 0.70 eV, against a bar of 0.35 and 1.42 for predicting no change", "least_change_taken_as_resolved": "0.95 eV"}}}, "warnings": ["The 4f electrons of Nd are held in the core, as for a trivalent atom, by pslibrary's PAW files with an added f projector that was set by agreement with VASP.", "In real Nd₂O₂S, 4f levels can lie inside this gap, which may then be narrower by half an eV or more, and neither code has them.", "Nothing tests how far the two crystals would react in time, or whether this interface could be grown. Other faces, endings or oxygen contents can give very different values."], "caution": "Some of these results are doubtful; see the notes after them.", "substrate": {"formula": "Nd2O2S", "space_group": "P-3m1", "lattice_lengths_A": [3.958, 3.958, 6.808], "face": "(0001)", "cells_in_the_ending": 1, "outer_planes_before_relaxing": "O, Nd at 0.6 Å, S at 2.5 Å", "on_the_relaxed_bare_face": "each element's outermost atom lies at a depth of 0.0 Å for O, 0.6 Å for Nd and 2.5 Å for S", "hse06_gap_eV": 3.89, "r2scan_rvv10_gap_without_spin_orbit_coupling_eV": 3.18, "spin_orbit_coupling_included": true, "bare_ionisation_energy_eV": 5.62, "bare_electron_affinity_eV": 1.73}, "film": {"formula": "GeSe", "space_group": "Pnma", "lattice_lengths_A": [10.904, 3.785, 4.571], "face": "(100)", "cells_in_the_ending": 1, "outer_planes_before_relaxing": "GeSe, GeSe at 2.6 Å", "on_the_relaxed_bare_face": "each element's outermost atom lies at a depth of 0.0 Å for Ge and 0.2 Å for Se", "note": "The lattice lengths are the unstrained crystal's, and the bare levels the strained film's.", "hse06_gap_eV": 1.33, "r2scan_rvv10_gap_without_spin_orbit_coupling_eV": 1.04, "spin_orbit_coupling_included": true, "bare_ionisation_energy_eV": 4.99, "bare_electron_affinity_eV": 3.66}, "fit": "3 cells of GeSe(100) on 4 of Nd₂O₂S(0001), with [010] along [11-20], in 54.3 Å² and 120 atoms; the film is strained by +4.5% and +0.0% in the plane and −0.9% along its normal", "values": {"valence_offset_eV": 1.52, "conduction_offset_eV": -1.04, "work_of_separation_J_per_m2": 0.5, "shortest_distance_across_A": 1.98, "interface_dipole_eV": 0.88, "alignment": "straddling (type I), with the lower conduction edge in GeSe and the higher valence edge in GeSe"}, "standard_errors": {}, "definitions": {"valence_offset_eV": "The film's valence edge less the substrate's.", "conduction_offset_eV": "The film's conduction edge less the substrate's.", "work_of_separation_J_per_m2": "The energy to part the interface into two relaxed slabs, with the film still strained.", "shortest_distance_across_A": "The shortest distance between an atom of the substrate and one of the film.", "interface_dipole_eV": "How far joining raises the film's levels against the substrate's, from where a common vacuum level puts them."}, "search": ["the learned potential PET-MAD, with D3's dispersion, relaxed 32 placings, and has a work of separation of 0.57 J/m² for this one", "Nd₂O₂S ends, before relaxing and in one cell of its face, in O, Nd at 0.6 Å, S at 2.5 Å", "GeSe ends, before relaxing and in one cell of its face, in GeSe, GeSe at 2.6 Å", "the potential has no spin, and was given La in place of Nd"], "other_endings": [], "bonding": "shortest distance across 1.98 Å (Ge–O, the film's atom first); contacts within 1.17 times their covalent radii and 0.7 Å of both atoms' shortest: Ge–O 1.8 per nm² at 1.98 Å, Se–Nd 5.5 per nm² at 3.28–3.62 Å, Ge–Nd 3.7 per nm² at 3.30–3.53 Å", "structure": {"cell_A": [[3.958, 0.0, 0.0], [0.0, 13.709, 0.0], [0.0, 0.0, 60.48]], "symbols": "O Nd S Nd O O Nd S Nd O O Nd S Nd O O Nd S Nd O O Nd S Nd O O Nd S Nd O O Nd S Nd O O Nd S Nd O O Nd S Nd O O Nd S Nd O O Nd S Nd O O Nd S Nd O Ge Se Se Ge Ge Se Se Ge Ge Se Se Ge Ge Se Se Ge Ge Se Se Ge Ge Se Se Ge Ge Se Se Ge Ge Se Se Ge Ge Se Se Ge Ge Se Se Ge Ge Se Se Ge Ge Se Se Ge Ge Se Se Ge Ge Se Se Ge Ge Se Se Ge", "substrate_atoms": 60, "positions_from_the_learned_potential_A": [[3.95, 2.28, 7.14], [1.97, 1.14, 7.74], [3.95, 0.0, 9.74], [3.95, 2.28, 11.71], [1.98, 1.14, 12.39], [3.96, 2.28, 14.14], [1.98, 1.14, 14.76], [0.0, 0.0, 16.67], [3.96, 2.28, 18.58], [1.98, 1.14, 19.2], [3.96, 2.28, 20.95], [1.98, 1.15, 21.65], [3.95, 0.02, 23.57], [3.95, 2.26, 25.7], [1.97, 1.09, 26.13], [1.97, 5.71, 7.14], [3.95, 4.57, 7.74], [1.97, 3.43, 9.74], [1.97, 5.71, 11.71], [-0.0, 4.57, 12.39], [1.98, 5.71, 14.14], [-0.0, 4.57, 14.76], [1.98, 3.43, 16.67], [1.98, 5.71, 18.58], [-0.0, 4.57, 19.2], [1.98, 5.71, 20.95], [3.95, 4.56, 21.65], [1.97, 3.43, 23.64], [1.97, 5.75, 25.59], [3.95, 4.6, 26.25], [3.95, 9.14, 7.14], [1.97, 7.99, 7.74], [3.95, 6.86, 9.74], [3.95, 9.14, 11.71], [1.98, 8.0, 12.39], [3.96, 9.14, 14.14], [1.98, 8.0, 14.76], [-0.0, 6.85, 16.67], [3.96, 9.14, 18.58], [1.98, 8.0, 19.2], [3.96, 9.14, 20.95], [1.98, 8.0, 21.63], [3.95, 6.84, 23.58], [3.95, 9.17, 25.54], [1.98, 8.02, 26.1], [1.97, 12.56, 7.14], [3.95, 11.42, 7.74], [1.97, 10.28, 9.74], [1.97, 12.56, 11.71], [-0.0, 11.42, 12.39], [1.98, 12.57, 14.14], [-0.0, 11.42, 14.76], [1.98, 10.28, 16.67], [1.98, 12.57, 18.58], [-0.0, 11.42, 19.2], [1.98, 12.57, 20.95], [3.95, 11.43, 21.63], [1.97, 10.28, 23.54], [1.97, 12.55, 25.56], [3.95, 11.42, 26.09], [1.9, 2.41, 53.34], [3.88, 0.72, 53.13], [1.9, 3.0, 50.89], [3.87, 4.68, 50.68], [1.93, 1.2, 47.89], [3.91, 2.86, 47.61], [1.93, 5.14, 45.41], [3.92, 3.49, 45.13], [1.93, 2.37, 42.48], [3.91, 0.71, 42.2], [1.93, 2.99, 40.01], [3.9, 4.65, 39.73], [1.93, 1.2, 37.08], [3.91, 2.86, 36.8], [1.93, 5.14, 34.6], [3.92, 3.49, 34.32], [1.94, 2.54, 31.38], [3.93, 0.84, 31.21], [1.95, 3.18, 28.87], [3.93, 4.92, 28.84], [1.9, 11.55, 53.34], [3.88, 9.86, 53.13], [1.9, 12.14, 50.89], [3.87, 0.11, 50.68], [1.93, 10.34, 47.89], [3.91, 12.0, 47.61], [1.93, 0.57, 45.41], [3.92, 12.63, 45.13], [1.93, 11.51, 42.48], [3.91, 9.85, 42.2], [1.93, 12.13, 40.01], [3.9, 0.08, 39.73], [1.93, 10.34, 37.08], [3.91, 12.0, 36.8], [1.93, 0.57, 34.6], [3.92, 12.63, 34.32], [1.94, 11.65, 31.43], [3.93, 9.96, 31.23], [1.95, 12.3, 28.95], [3.93, 0.28, 28.79], [1.9, 6.98, 53.34], [3.88, 5.29, 53.13], [1.9, 7.57, 50.89], [3.87, 9.25, 50.68], [1.93, 5.77, 47.89], [3.91, 7.43, 47.61], [1.93, 9.71, 45.41], [3.92, 8.06, 45.13], [1.93, 6.94, 42.48], [3.91, 5.28, 42.2], [1.93, 7.56, 40.01], [3.9, 9.22, 39.73], [1.93, 5.77, 37.08], [3.91, 7.43, 36.8], [1.93, 9.71, 34.6], [3.92, 8.06, 34.32], [1.94, 6.81, 31.82], [3.92, 5.18, 31.46], [1.95, 7.45, 29.29], [3.93, 9.07, 28.93]], "relaxed_positions_A": [[3.95, 2.28, 7.14], [1.97, 1.14, 7.74], [3.95, 0.0, 9.74], [3.95, 2.28, 11.71], [1.98, 1.14, 12.39], [3.96, 2.28, 14.14], [1.98, 1.14, 14.76], [0.0, 0.0, 16.67], [3.96, 2.28, 18.58], [1.98, 1.14, 19.2], [3.96, 2.28, 20.95], [1.98, 1.14, 21.58], [3.96, 0.02, 23.46], [3.96, 2.19, 25.51], [1.98, 1.06, 25.86], [1.97, 5.71, 7.14], [3.95, 4.57, 7.74], [1.97, 3.43, 9.74], [1.97, 5.71, 11.71], [0.0, 4.57, 12.39], [1.98, 5.71, 14.14], [0.0, 4.57, 14.76], [1.98, 3.43, 16.67], [1.98, 5.71, 18.58], [0.0, 4.57, 19.2], [1.98, 5.71, 20.95], [3.96, 4.56, 21.57], [1.98, 3.46, 23.57], [1.98, 5.83, 25.35], [3.96, 4.68, 26.2], [3.95, 9.14, 7.14], [1.97, 7.99, 7.74], [3.95, 6.86, 9.74], [3.95, 9.14, 11.71], [1.98, 8.0, 12.39], [3.96, 9.14, 14.14], [1.98, 8.0, 14.76], [0.0, 6.85, 16.67], [3.96, 9.14, 18.58], [1.98, 8.0, 19.2], [3.96, 9.14, 20.95], [1.98, 8.01, 21.55], [3.96, 6.83, 23.47], [3.96, 9.2, 25.35], [1.98, 8.03, 25.86], [1.97, 12.56, 7.14], [3.95, 11.42, 7.74], [1.97, 10.28, 9.74], [1.97, 12.56, 11.71], [0.0, 11.42, 12.39], [1.98, 12.57, 14.14], [0.0, 11.42, 14.76], [1.98, 10.28, 16.67], [1.98, 12.57, 18.58], [0.0, 11.42, 19.2], [1.98, 12.57, 20.95], [3.96, 11.44, 21.57], [1.98, 10.27, 23.42], [1.98, 12.52, 25.37], [3.96, 11.42, 25.88], [1.93, 2.45, 52.97], [3.91, 0.76, 52.77], [1.93, 3.03, 50.53], [3.91, 4.71, 50.32], [1.96, 1.24, 47.53], [3.94, 2.89, 47.25], [1.97, 5.18, 45.05], [3.95, 3.52, 44.77], [1.96, 2.41, 42.12], [3.94, 0.75, 41.84], [1.96, 3.03, 39.64], [3.93, 4.69, 39.37], [1.96, 1.24, 36.71], [3.94, 2.89, 36.44], [1.97, 5.18, 34.24], [3.95, 3.52, 33.96], [1.97, 2.7, 30.95], [3.95, 0.94, 30.88], [1.97, 3.12, 28.4], [3.95, 4.86, 28.18], [1.93, 11.59, 52.97], [3.91, 9.9, 52.77], [1.93, 12.17, 50.53], [3.91, 0.14, 50.32], [1.96, 10.38, 47.53], [3.94, 12.03, 47.25], [1.97, 0.61, 45.05], [3.95, 12.66, 44.77], [1.96, 11.55, 42.12], [3.94, 9.89, 41.84], [1.96, 12.17, 39.64], [3.93, 0.12, 39.37], [1.96, 10.38, 36.71], [3.94, 12.03, 36.44], [1.97, 0.61, 34.24], [3.95, 12.66, 33.96], [1.97, 11.64, 31.12], [3.95, 9.96, 30.93], [1.97, 12.32, 28.65], [3.95, 0.29, 28.49], [1.93, 7.02, 52.97], [3.91, 5.33, 52.77], [1.93, 7.6, 50.53], [3.91, 9.28, 50.32], [1.96, 5.81, 47.53], [3.94, 7.46, 47.25], [1.97, 9.75, 45.05], [3.95, 8.09, 44.77], [1.96, 6.98, 42.12], [3.94, 5.32, 41.84], [1.96, 7.6, 39.64], [3.93, 9.26, 39.37], [1.96, 5.81, 36.71], [3.94, 7.46, 36.44], [1.97, 9.75, 34.24], [3.95, 8.09, 33.96], [1.97, 6.69, 31.57], [3.95, 5.1, 31.23], [1.97, 7.39, 29.03], [3.95, 8.98, 28.64]], "largest_force_eV_per_A": 0.071}, "notes_on_the_results": {"warnings": ["The slab of Nd₂O₂S carries a field, by which its levels are put 0.13 eV higher at the interface than in its middle. The values are less sure for that.", "The calculated cell of GeSe differs in shape from its measured one by over 5%, so the fit and the strains may not be the real crystal's."]}, "run_times": ["structure search with the learned potential PET-MAD and D3 (120 atoms): 196 s on 16 vCPUs (AMD EPYC).", "r²SCAN+rVV10 potentials and edges of a bulk crystal in our DFT code, 2 runs (5 to 8 atoms): 6 to 7 s each on 16 vCPUs (AMD EPYC).", "HSE06 band edges of a bulk crystal in our DFT code (5 atoms): 36 s on 16 vCPUs (AMD EPYC).", "HSE06 band edges of a bulk crystal in our DFT code (8 atoms): 10 s on 16 vCPUs (AMD EPYC).", "r²SCAN+rVV10 relaxation of a slab in our DFT code, 3 runs (60 to 120 atoms): 108 to 2,077 s each on 16 vCPUs (Intel Xeon).", "r²SCAN+rVV10 single point of a slab in our DFT code, 3 runs (60 to 120 atoms): 49 to 757 s each on 16 vCPUs (Intel Xeon)."]}